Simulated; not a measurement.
{"formula": "NiMoO4", "space_group": "P2_1/c", "property": "Bader charges", "method": {"name": "r²SCAN+U (U = 2.4 eV on Ni and 2.7 eV on Mo), with Bader's analysis of the density", "program": "our DFT code", "known_error": "In our tests on over 100 crystals, our DFT code's and VASP's mean charges of an element differed by 0.01 e in the median, and by about 0.3 e at most, in perchlorates, where our DFT code's match a calculation with all the electrons."}, "notes": ["Sites are numbered by element in the order of the structure's list, and are given only where an element's atoms differ by 0.05 e or more.", "A Bader charge is not an oxidation state: in a salt it's usually smaller, and in an alloy it also counts how the atoms share the space.", "Our own script averages the atoms' charges, and gives any maximum of the density on a bond between two like atoms of a non-metal or metalloid to those atoms.", "The remaining notes are on the crystal's structure and ground state.", "In our tests on oxides of divalent Mn or Ni, the gap in r²SCAN with a U was mostly too narrow, by up to 1.8 eV.", "r²SCAN+U can choose the wrong magnetic order, or give one to a crystal that really has none."], "values": {"mean_charges_e": {"Ni": 1.44, "Mo": 2.78, "O": -1.05}, "charges_of_unlike_sites_e": {"O1": -1.09, "O2": -1.03, "O3": -0.97, "O4": -1.12}, "mean_basin_volumes_Å3": {"Ni": 8.9, "Mo": 10.8, "O": 14.1}}, "structure": {"cell": {"a": 5.32, "b": 8.564, "c": 7.988, "beta": 123.09}, "sites": [["Ni", "4e", 0.173, 0.0509, 0.4003], ["Mo", "4e", 0.3414, 0.6803, 0.5982], ["O", "4e", 0.1069, 0.6498, 0.0326], ["O", "4e", 0.176, 0.5551, 0.391], ["O", "4e", 0.3162, 0.2479, 0.8504], ["O", "4e", 0.413, 0.5785, 0.8188]], "relaxed_in": "r²SCAN+U (U = 2.4 eV on Ni and 2.7 eV on Mo)", "starting_structure": "a calculated one from the Alexandria database"}, "ground_state": {"method": "r²SCAN+U", "program": "our DFT code", "energy_above_hull_meV_per_atom": 30, "magnetic_order": "antiferromagnetic"}, "notes_on_the_results": {"notes": ["The remaining notes are on the crystal's structure and ground state.", "The crystal lies 30 meV per atom above another structure of this formula, one from the Materials Project in space group P2/c."]}, "run_times": {"this_property": ["Our DFT code, r²SCAN+U single point with Bader charges (48 atoms, 60 k-points, spin-polarised): 3.7 min on 16 vCPUs (AMD EPYC)."]}}